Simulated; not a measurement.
{"formula": "BaSr2GaO", "space_group": "P4/mmm", "property": "orbital make-up of the electronic states", "method": {"name": "r²SCAN+rVV10, with Löwdin's projections of the states", "program": "our DFT code", "known_error": "In our tests on 61 crystals, our DFT code and VASP agreed within 0.05 eV on a centre and 1 point on a share nine times in ten, but another choice of orbitals often changes a share by 10 to 60% of itself, and typically moves a centre by 0.1 eV, or by 0.3 for an early metal's d and 0.7 for a metal's p."}, "notes": ["Our DFT code projects the states on free atoms' orbitals, made orthogonal by Löwdin's method, and our own script averages over energy, so counts and shares are approximate.", "A shell's centre is the mean energy of the middle 80% of its filled states, over all its element's atoms, and its marks are the means around their 10% and 90% points. Its count includes its share of the bonds, so a formally empty shell has one too.", "What a shell has below the lowest energy that is counted, as in the 2s bands of N, O and F, is left out, so its count can be short.", "Energies are from the Fermi level, and states are counted down to −12 eV, or −17 for Ba 5p and Ga 4s. A shell may have gaps between its marks, so its centre is a mean and needn't be a level. Weight in a distant band can pull a mark far out, and the centre too.", "Densities of states are of both spins, and are converged to about 5%, except beside narrow peaks and in dips. Those at the Fermi level are averaged over about 0.1 eV, so beside a steep edge they take in its tail.", "The rest of the states lies in shells that aren't named, such as most elements' outer s, or in no orbital, as between the atoms. Most metals' empty p shells aren't projected on, so their neighbours' counts and shares take in part of that weight.", "The empty d shells of Ba and Sr are projected on for the shares, and not for the counts.", "The d shells of Ba and Sr are wide enough to take in part of the neighbours' states, so their weight at the Fermi level can be too high.", "These states are calculated without spin–orbit coupling, which would split Ba 5p.", "The remaining notes are on the crystal's structure and ground state.", "r²SCAN+rVV10 can give a metal moments that are too large, or that the real one lacks, and can choose the wrong order."], "caution": "The crystal's structure or ground state is in some doubt; see the notes after the results.", "structure": {"cell": {"a": 5.091, "c": 5.444}, "sites": [["Ba", "1a", 0, 0, 0], ["Sr", "2e", 0, 0.5, 0.5], ["Ga", "1c", 0.5, 0.5, 0], ["O", "1b", 0, 0, 0.5]], "relaxed_in": "r²SCAN+rVV10", "starting_structure": "a calculated one from the Alexandria database"}, "values": {"filled_shells": {"Ba 5p": {"electrons_per_atom": 5.9, "centre_eV": -13.81, "lower_mark_eV": -14.0, "upper_mark_eV": -13.6}, "Ga 4s": {"electrons_per_atom": 1.6, "centre_eV": -5.39, "lower_mark_eV": -5.8, "upper_mark_eV": -4.7}, "Ga 4p": {"electrons_per_atom": 3.3, "centre_eV": -0.82, "lower_mark_eV": -1.6, "upper_mark_eV": -0.3}, "O 2p": {"electrons_per_atom": 5.4, "centre_eV": -4.2, "lower_mark_eV": -4.8, "upper_mark_eV": -3.6}}, "states_at_the_fermi_level_per_eV_per_atom": 0.41, "mean_states_per_eV_per_atom_in_ranges_from_the_fermi_level": {"−1.5 to 0 eV": 0.58, "−0.3 to 0 eV": 0.37, "0 to 0.3 eV": 0.52, "0 to 1.5 eV": 0.38}, "shares_at_the_fermi_level_percent": {"Ga 4p": 44, "Ba 5d": 27, "Sr 4d": 22, "the rest": 7}, "states_at_the_fermi_level_per_eV_per_atom_of_its_element": {"Ba 5d": 0.55, "Sr 4d": 0.22, "Ga 4s": 0.009, "Ga 4p": 0.92, "O 2p": 0.006}}, "ground_state": {"method": "r²SCAN+rVV10", "program": "our DFT code", "energy_above_hull_meV_per_atom": 61, "magnetic_order": "antiferromagnetic"}, "notes_on_the_results": {"notes": ["Within 1.5 eV of the Fermi level the density of states, per eV and atom and averaged over about 0.1 eV, is highest (0.90) at the upper end of that range. Within 1.5 eV of the Fermi level it is lowest (0.091) at +0.55 eV.", "The remaining notes are on the crystal's structure and ground state.", "In its magnetic order, a distortion strains the crystal by up to 0.8% and shifts atoms by up to 0.01 Å, which is averaged out in the structure that is given."]}, "run_times": {"this_property": ["Our DFT code, r²SCAN+rVV10 single point with density of states, 2 runs (20 atoms, 105 k-points, 540-point k-mesh for the density of states, spin-polarised): 94 to 99 s each on 16 vCPUs (AMD EPYC).", "Of these, the runs added for the analysis of the shells (methods run: r²SCAN+rVV10) used 25 vCPU-minutes.", "Of these, the runs added for the analysis of the Fermi level (methods run: r²SCAN+rVV10) used 26 vCPU-minutes.", "A calculation may also rest on runs that weren't added for it."]}}